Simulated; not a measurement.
{"formula": "CuGaSeS", "space_group": "I2_12_12_1", "property": "Raman spectrum", "method": {"name": "harmonic modes at Γ, from force constants, Born charges and Raman tensors by perturbation theory in r²SCAN, with Placzek's formula for a powder's areas at 532 nm and 300 K, off resonance", "program": "The DFT code, with our own scripts for the modes, their symmetries and their areas", "known_error": "In our tests on 40 insulators, half of 110 measured Raman lines were met within 1.4%, and nine in ten within 7%; the line of largest area was the one that is measured strongest in 8 of 10 crystals (whose spectra we took from memory), and no efficiency was set against a measured one."}, "notes": ["Strongest means of largest area. Widths aren't calculated, and a narrow line may stand taller.", "Only a few kinds of bond are examined in naming a mode's motion, so it may also stretch others.", "The remaining notes are on the crystal's structure and ground state.", "r²SCAN puts Cu's and Ag's filled d levels too high, so such a compound's gap is typically 0.6 to 1.1 eV too narrow, and can close."], "caution": "Some of these results are doubtful; see the notes after them.", "values": {"lines_allowed_by_symmetry": 21, "strongest_line_cm-1": 227, "strongest_line_percent_of_area": 37, "strongest_line_efficiency_1e-9_per_cm_per_sr": 5700, "total_efficiency_1e-9_per_cm_per_sr": 16000, "lines": [{"frequency_cm-1": 68, "symmetry": "B2", "area_percent_of_strongest": 3, "kinetic_energy_and_motion": "Cu 65%, Se 17%"}, {"frequency_cm-1": 79, "symmetry": "B3", "area_percent_of_strongest": "<1", "kinetic_energy_and_motion": "Cu 65%"}, {"frequency_cm-1": 90, "symmetry": "B1", "area_percent_of_strongest": "<1", "kinetic_energy_and_motion": "Cu 45%, Ga 33%, Se 18%"}, {"frequency_cm-1": 98, "symmetry": "A", "area_percent_of_strongest": 2, "kinetic_energy_and_motion": "Cu 66%, Ga 16%"}, {"frequency_cm-1": 103, "symmetry": "B2", "area_percent_of_strongest": 1, "kinetic_energy_and_motion": "Ga 42%, Se 32%, Cu 23%"}, {"frequency_cm-1": 114, "symmetry": "B3", "area_percent_of_strongest": "<1", "kinetic_energy_and_motion": "Ga 57%, Cu 30%"}, {"frequency_cm-1": 148, "symmetry": "B3", "area_percent_of_strongest": 4, "kinetic_energy_and_motion": "Cu 61%, Ga 20%, Se 18%"}, {"frequency_cm-1": 170, "symmetry": "B2", "area_percent_of_strongest": 6, "kinetic_energy_and_motion": "Cu 52%, Ga 40%"}, {"frequency_cm-1": 177, "symmetry": "A", "area_percent_of_strongest": 25, "kinetic_energy_and_motion": "Se 42%, Cu 32%, Ga 26%"}, {"frequency_cm-1": 185, "symmetry": "B2", "area_percent_of_strongest": 18, "kinetic_energy_and_motion": "Se 64%, Cu 32%"}, {"frequency_cm-1": 187, "symmetry": "B1", "area_percent_of_strongest": 18, "kinetic_energy_and_motion": "Se 73%, Cu 24%"}, {"frequency_cm-1": 227, "symmetry": "A", "area_percent_of_strongest": 100, "kinetic_energy_and_motion": "Ga 44%, Se 41%"}, {"frequency_cm-1": 228, "symmetry": "B1", "area_percent_of_strongest": "<1", "kinetic_energy_and_motion": "Se 68%, Ga 24%"}, {"frequency_cm-1": 250, "symmetry": "B2", "area_percent_of_strongest": "<1", "kinetic_energy_and_motion": "Se 52%, Ga 48%"}, {"frequency_cm-1": 251, "symmetry": "B3", "area_percent_of_strongest": 1, "kinetic_energy_and_motion": "Ga 63%, Se 33%"}, {"frequency_cm-1": 271, "symmetry": "B3", "area_percent_of_strongest": 15, "kinetic_energy_and_motion": "S 76%, Cu 17%; stretches Cu–S"}, {"frequency_cm-1": 281, "symmetry": "B1", "area_percent_of_strongest": 11, "kinetic_energy_and_motion": "S 88%; stretches Cu–S"}, {"frequency_cm-1": 317, "symmetry": "B2", "area_percent_of_strongest": 1, "kinetic_energy_and_motion": "S 70%, Ga 27%; stretches Ga–S"}, {"frequency_cm-1": 323, "symmetry": "A", "area_percent_of_strongest": 59, "kinetic_energy_and_motion": "S 83%; stretches Ga–S and Cu–S"}, {"frequency_cm-1": 329, "symmetry": "B3", "area_percent_of_strongest": 2, "kinetic_energy_and_motion": "S 81%, Ga 18%; stretches Ga–S"}, {"frequency_cm-1": 333, "symmetry": "B1", "area_percent_of_strongest": 3, "kinetic_energy_and_motion": "S 87%; stretches Ga–S"}], "optical_modes_by_where_symmetry_allows_them": {"Raman": "4A", "Raman and infrared": "5B1 + 6B2 + 6B3"}, "mean_electronic_permittivity": 8.35}, "structure": {"cell": {"a": 5.437, "b": 5.477, "c": 10.821}, "sites": [["Cu", "4c", 0, 0.25, 0.1101], ["Ga", "4c", 0, 0.25, 0.6216], ["Se", "4a", 0.7593, 0, 0.25], ["S", "4b", 0.25, 0.9949, 0]], "relaxed_in": "r²SCAN", "starting_structure": "a calculated one from the Materials Project"}, "ground_state": {"method": "r²SCAN", "program": "dft", "energy_above_hull_meV_per_atom": 8, "magnetic_order": "none"}, "notes_on_the_results": {"notes": ["In the vibration at 227 cm⁻¹, with the largest move of an atom taken as 0.1 Å, the first-order changes of length include +0.06 Å for Cu–S (2.28 Å long), −0.11 Å for Ga–Se (2.41 Å long) and +0.04 Å for Cu–Se (2.42 Å long).", "With a least direct gap of only 0.91 eV in r²SCAN, the Raman strengths are rough, and in our test a gap of 1.2 eV gave ZnO the wrong strongest line. They grow fast as a gap narrows, so any error in the gap shows in them, and a laser of 2.33 eV that is near the real gap, or above it, gives other strengths, by resonance.", "Polar modes are given at their transverse frequencies, with only the Raman area that is scattered within about 15 cm⁻¹ of those. Their longitudinal and oblique waves scatter at other frequencies, up to 354 cm⁻¹, and are left out of the lines, the total and the shares.", "A separate calculation of its harmonic spectrum, by frozen waves, found no imaginary mode at its own wavevectors."]}, "run_times": {"this_property": ["r²SCAN DFPT Γ-point phonons, permittivity and Born charges with their ground state (8 atoms, 128 k-points, 10×10×10 k-mesh for the density and further k-points of its own for the field's response): 81 s on 16 vCPUs (AMD EPYC).", "r²SCAN DFPT Raman tensors and χ⁽²⁾ with their ground state (8 atoms, 5×5×5 k-mesh, 11×11×11 k-mesh for the density and further k-points of its own for the field's response): 12 min on 16 vCPUs (AMD EPYC).", "Together these used 3.7 vCPU-hours."]}}